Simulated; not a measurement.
{"formula": "ZnBeS2", "space_group": "Pmn2_1", "property": "relaxed structure and formation energy", "method": {"name": "r²SCAN", "program": "dft", "known_error": "On compounds other than oxides and halides in our tests, it missed measured formation enthalpies by 0.06 eV per atom and volumes by 1.6% on average. Its competing phases and elements may have used one too. Put on one zero, their energies agreed within 0.13 meV per atom in nine of ten, but about one magnetic run in fifty ended in another state."}, "notes": ["A learned potential took the relaxation's first steps, and DFT finished it. No distortion of lower symmetry was looked for, except any that an order of spins or orbitals brings, so the crystal may be unstable against one.", "The hull is built from a list of measured and predicted phases of these elements, in the same method. Most of those were relaxed by a learned potential and then loosely by DFT, which in a few left the potential's cell as it was.", "A label such as S1 counts that element's sites, in the structure's order.", "The formation energy is relative to hcp Zn, hcp Be and orthorhombic S₈.", "The gap in r²SCAN is typically 20 to 30% too narrow, by our tests."], "values": {"formation_energy_eV_per_atom": -1.077, "energy_above_hull_meV_per_atom": 25, "cohesive_energy_eV_per_atom": 3.87, "band_gap_eV": 3.3, "gap_is_direct": true, "least_direct_gap_eV": 3.3, "density_g_per_cm3": 3.41, "volume_Å3_per_atom": 16.85, "magnetic_order": "none", "dimensions_of_bonding": 3, "is_polar": true, "nearest_neighbours_Å": {"Be–S": 2.1, "Zn–S": 2.3}, "neighbours": {"Zn": "4 S (2 at 2.30, 1 at 2.32 and 1 at 2.33 Å) [ZnS₄ tetrahedron, angles 103 to 114°]", "Be": "4 S (1 at 2.10, 1 at 2.12 and 2 at 2.16 Å) [BeS₄ tetrahedron]", "S1": "3 Be (1 at 2.12 and 2 at 2.16 Å) and 1 Zn at 2.33 Å", "S2": "1 Be at 2.10 Å and 3 Zn (2 at 2.30 and 1 at 2.32 Å)"}, "shortest_distances_of_other_pairs_Å": {"Zn–Be": 3.48, "Be–Be": 3.56, "Zn–Zn": 3.61}, "lowest_mixture_of_other_formulas": [{"formula": "BeS", "space_group": "F-43m", "share_of_atoms": 0.5, "formation_energy_eV_per_atom": -1.222, "structure_is_from": "the Materials Project"}, {"formula": "ZnS", "space_group": "F-43m", "share_of_atoms": 0.5, "formation_energy_eV_per_atom": -0.982, "structure_is_from": "the Materials Project"}], "energy_above_that_mixture_meV_per_atom": 25}, "structure": {"cell": {"a": 3.614, "b": 7.277, "c": 5.126}, "sites": [["Zn", "2a", 0, 0.1368, 0], ["Be", "2a", 0, 0.6152, 0.0033], ["S", "2a", 0, 0.393, 0.2715], ["S", "2a", 0, 0.859, 0.2216]], "relaxed_in": "r²SCAN", "before_relaxation": {"source": "a calculated one from the Alexandria database", "space_group": "Pmn2_1", "cell": {"a": 3.632, "b": 7.323, "c": 5.153}, "sites": [["Zn", "2a", 0, 0.1377, 0], ["Be", "2a", 0, 0.6141, 0.0033], ["S", "2a", 0, 0.3946, 0.2733], ["S", "2a", 0, 0.8576, 0.2192]]}}, "notes_on_the_results": {"notes": ["Through its 4 S, Zn shares corners with 6 Zn (Zn–S–Zn 103 to 107°) and 6 Be. Through its 4 S, Be shares corners with 6 Zn and 6 Be (Be–S–Be 112 to 113°).", "Another structure of this formula, one from the Materials Project in space group R3m, lies 26 meV per atom above the crystal.", "No moments survive from a start with parallel spins.", "The band gap is direct, at Γ. The valence bands are as high at the zone-boundary point k = (0, 0.5, 0), to within 0.01 eV. Here k is in the reciprocal axes of the conventional cell."]}, "run_times": {"relaxation_and_ground_state": ["The learned potential PET-MAD, first guess at the structure, which DFT may not use (8 atoms): 17 s on 4 vCPUs (AMD EPYC).", "r²SCAN single point, 2 runs (8 atoms): 10 s (280 k-points) and 11 s (80 k-points, spin-polarised) on 4 vCPUs (AMD EPYC).", "r²SCAN relaxation (8 atoms, 80 k-points, 4 steps): 9 s on 4 vCPUs (AMD EPYC).", "r²SCAN single point with band energies, 2 runs (8 atoms, 80 k-points): 7 s (bands at 20 k-points) and 12 s (bands at 104 k-points) on 4 vCPUs (AMD EPYC).", "Together these used 4.4 vCPU-minutes."]}}